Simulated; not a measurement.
{"material": "amorphous Ca₀.₆Ga₀.₄O₁.₂ on monolayer MoS₂", "family": "amorphous insulators on monolayer channels", "design": {"channel": "MoS2", "host": "Ca", "guest": "Ga", "share": 0.4, "nitrogen": 0}, "what": "one periodic stack of amorphous Ca₀.₆Ga₀.₄O₁.₂ and monolayer MoS₂, with two interfaces", "formula": "Ca36Ga24Mo12H8O76S24", "method": "A stack is periodic, with one perfect trigonal prismatic sheet of 12 formula units between the two faces of a film of the insulator. The film was melted and quenched alone by the learned potential PET-MAD, with every mass set to 25 u, and four hydrogens on each face, which extra anions balance (two H₂O in an oxide). Restraints kept it within 21 Å, the anions apart, and each hydrogen on an anion near its face. That potential, with D3's dispersion, laid the sheet on the film and set the stack's height. Then r²SCAN+rVV10 relaxed its atoms for up to about eight steps at Γ, and r²SCAN at one other k-point lined up the sheet and the film's middle by the potentials at their atoms. The insulator's edges are medians over 6 cells of the glass alone, which PET-MAD quenched and r²SCAN relaxed. They are from PBE0 with 1/ε∞ of exact exchange, in one snapshot of PET-MAD's zero-point and 300 K vibrations. The sheet is cut from the 2H crystal, as r²SCAN+rVV10 relaxes that. Its edges are the free sheet's in HSE06, each moved as spin–orbit coupling moves r²SCAN's. The code is our DFT code, but for the crystal, the spin–orbit shifts and the glass's ε∞, which are VASP's.", "check_against_measurements": {"summary": "This method failed its check, against 20 barriers for holes by photoemission on MoS₂ and WS₂ of one or more layers. A change of insulator was 1.31 eV off (root mean square), where 0.5 was allowed and predicting no change gives 1.28. The values were 1.0 eV off, and the worst, one each of TiO₂ and ZnO, 2.5 eV. Three changes of channel on silica were 0.95 eV off, against 0.57. Six conduction edges by internal photoemission were from 0.4 eV too low to 1.4 eV too high. These figures are from before hydrogen was tethered to the anions in the melt. The channel's gap, which the barrier for electrons subtracts, is unchecked, as are the density, the permittivity and the bonds.", "properties": {}}, "caveats": ["The barriers rest on the dipoles of the film's faces, which the potential and the assumed amount of hydrogen set, and the standard errors leave that out. The potential feels no long-range field, and nothing keeps a film unpolarised. So a stack's barriers are for the film's middle, between faces whose own can differ by 2 eV. An insulator that is grown on a sheet may meet it quite differently, and its screening of the sheet's gap isn't included.", "A stack has a gap if r²SCAN gives it over 0.3 eV at its one k-point. The others are averaged in, and the mean is unsound if they are the majority.", "By our own rule, a cell is partly crystallised if its cations' strongest Bragg peak is over half a perfect crystal's. Glassy ones have 0.15 to 0.4 of it, and some lie between.", "The hybrid's gaps of these glasses can miss those of real films by about 2 eV either way. Silica's is 9.9 eV against a measured 8.9 (Afanas'ev and Stesmans, 2000).", "The quick quench leaves defects in some films, such as molecules of water, or silicon with under four anions."], "this_stack": {"electron_barrier_ev": 2.667, "hole_barrier_ev": 0.664, "r2scan_gap_at_one_k_point_ev": 1.189}, "mean_of_all_stacks": {"electron_barrier_ev": 2.631, "hole_barrier_ev": 0.701, "percent_with_a_gap": 100.0}, "partly_crystallised": false, "strongest_bragg_peak_of_the_cations": 0.203, "closest_pair_across_without_hydrogen": {"atoms": "S–O", "angstrom": 2.6}, "hydrogens_on_no_anion": 0, "oxygens_with_two_or_more_hydrogens": 0, "quench_ps": 14.7, "structure_from_learned_potential": {"lattice_angstrom": [[11.0, 0.0, 0.0], [-5.5, 9.526, 0.0], [0.0, 0.0, 26.894]], "sites_fractional": [["Mo", 0.2001, 0.6826, 0.048], ["S", 0.8664, 0.3502, 0.9894], ["S", 0.8659, 0.3483, 0.1052], ["Mo", 0.3664, 0.0141, 0.0471], ["S", 0.0329, 0.68, 0.9905], ["S", 0.0328, 0.6823, 0.1059], ["Mo", 0.204, 0.1829, 0.0465], ["S", 0.8652, 0.847, 0.9899], ["S", 0.8676, 0.8511, 0.1056], ["Mo", 0.3676, 0.5166, 0.0479], ["S", 0.0348, 0.1837, 0.9899], ["S", 0.0369, 0.1834, 0.1021], ["Mo", 0.5315, 0.8479, 0.0469], ["S", 0.2012, 0.5173, 0.9897], ["S", 0.1999, 0.5163, 0.1053], ["Mo", 0.5325, 0.3486, 0.0484], ["S", 0.2001, 0.0141, 0.9893], ["S", 0.201, 0.0149, 0.1043], ["Mo", 0.6998, 0.6829, 0.0485], ["S", 0.3692, 0.3526, 0.99], ["S", 0.366, 0.3487, 0.1059], ["Mo", 0.8647, 0.014, 0.047], ["S", 0.5342, 0.6819, 0.9899], ["S", 0.5334, 0.684, 0.1057], ["Mo", 0.6994, 0.1819, 0.0471], ["S", 0.3648, 0.8475, 0.9895], ["S", 0.3674, 0.8501, 0.1054], ["Mo", 0.8669, 0.5152, 0.0481], ["S", 0.5323, 0.1828, 0.9897], ["S", 0.5331, 0.1807, 0.1054], ["Mo", 0.0328, 0.8475, 0.0474], ["S", 0.7, 0.516, 0.9911], ["S", 0.6999, 0.5152, 0.1063], ["Mo", 0.0337, 0.3516, 0.0471], ["S", 0.6982, 0.0149, 0.989], ["S", 0.6978, 0.0141, 0.1043], ["O", 0.6335, 0.4777, 0.2794], ["O", 0.3203, 0.5835, 0.609], ["O", 0.6147, 0.0755, 0.7465], ["O", 0.3199, 0.2514, 0.8943], ["O", 0.8626, 0.3539, 0.7713], ["O", 0.3204, 0.3009, 0.4887], ["O", 0.0737, 0.6932, 0.4796], ["Ca", 0.0576, 0.7377, 0.3967], ["Ca", 0.6787, 0.8964, 0.5006], ["O", 0.4795, 0.3764, 0.3993], ["Ca", 0.0694, 0.9106, 0.2403], ["O", 0.2052, 0.5399, 0.5226], ["Ca", 0.2617, 0.1622, 0.7609], ["Ga", 0.8924, 0.2119, 0.5397], ["Ca", 0.1095, 0.08, 0.473], ["O", 0.1382, 0.2168, 0.8162], ["O", 0.6996, 0.5208, 0.5055], ["O", 0.0308, 0.4279, 0.43], ["O", 0.7795, 0.8001, 0.5683], ["O", 0.8944, 0.0581, 0.8809], ["Ca", 0.1461, 0.5791, 0.2711], ["O", 0.6264, 0.4873, 0.7289], ["Ca", 0.794, 0.9888, 0.6132], ["O", 0.5784, 0.4971, 0.5995], ["O", 0.9581, 0.6237, 0.8128], ["Ga", 0.1481, 0.4903, 0.3772], ["Ca", 0.0912, 0.1656, 0.3237], ["Ga", 0.6461, 0.6232, 0.5469], ["Ca", 0.9311, 0.19, 0.8069], ["O", 0.1477, 0.2203, 0.4032], ["O", 0.7062, 0.0745, 0.552], ["Ga", 0.4749, 0.0194, 0.6907], ["Ca", 0.9648, 0.7584, 0.5381], ["Ca", 0.2949, 0.9126, 0.4829], ["Ga", 0.3653, 0.6528, 0.828], ["Ga", 0.9321, 0.9804, 0.7264], ["O", 0.1737, 0.1294, 0.1978], ["O", 0.8333, 0.8941, 0.7853], ["Ca", 0.4085, 0.9389, 0.7945], ["Ga", 0.3142, 0.1869, 0.2463], ["Ga", 0.5297, 0.0264, 0.5821], ["O", 0.7315, 0.1938, 0.2685], ["O", 0.529, 0.8216, 0.8199], ["O", 0.7506, 0.3767, 0.657], ["O", 0.3273, 0.5207, 0.3909], ["O", 0.8417, 0.6077, 0.3717], ["O", 0.7232, 0.6516, 0.8726], ["Ga", 0.912, 0.5492, 0.6667], ["Ca", 0.7035, 0.662, 0.6631], ["O", 0.895, 0.4869, 0.2824], ["O", 0.1036, 0.0206, 0.7031], ["Ca", 0.7347, 0.4047, 0.5734], ["Ga", 0.2897, 0.3582, 0.8471], ["Ga", 0.4528, 0.4906, 0.7462], ["O", 0.7962, 0.811, 0.4527], ["Ga", 0.5928, 0.0758, 0.3927], ["O", 0.4309, 0.1486, 0.7178], ["O", 0.9496, 0.6102, 0.5995], ["O", 0.9207, 0.6957, 0.7017], ["O", 0.4355, 0.8668, 0.5395], ["Ga", 0.7495, 0.8725, 0.3983], ["Ga", 0.8485, 0.3206, 0.3178], ["O", 0.3012, 0.3339, 0.2775], ["O", 0.9091, 0.386, 0.5293], ["Ca", 0.6805, 0.3521, 0.2282], ["O", 0.8703, 0.9969, 0.3527], ["Ca", 0.6347, 0.8775, 0.7408], ["Ga", 0.7877, 0.0769, 0.24], ["Ga", 0.8629, 0.4338, 0.8332], ["Ga", 0.8061, 0.5889, 0.3061], ["Ca", 0.805, 0.2273, 0.696], ["O", 0.6836, 0.3473, 0.85], ["O", 0.5342, 0.6636, 0.7124], ["Ca", 0.34, 0.1001, 0.3731], ["Ca", 0.4649, 0.9886, 0.2628], ["O", 0.3849, 0.6475, 0.2836], ["Ga", 0.0529, 0.5202, 0.4876], ["Ga", 0.1155, 0.7847, 0.8371], ["Ca", 0.3435, 0.4131, 0.5608], ["O", 0.0718, 0.5341, 0.6825], ["Ga", 0.3169, 0.366, 0.4252], ["O", 0.3501, 0.9814, 0.6264], ["Ca", 0.9236, 0.1995, 0.4136], ["O", 0.0073, 0.4025, 0.8543], ["O", 0.3452, 0.8411, 0.7166], ["O", 0.465, 0.1753, 0.2294], ["O", 0.8695, 0.771, 0.2797], ["Ca", 0.7148, 0.8493, 0.8612], ["O", 0.9501, 0.0679, 0.2579], ["Ca", 0.1216, 0.0594, 0.8759], ["Ca", 0.6191, 0.2972, 0.7668], ["O", 0.4431, 0.3877, 0.8048], ["Ca", 0.3277, 0.6327, 0.6885], ["Ca", 0.5469, 0.4132, 0.8838], ["Ga", 0.3712, 0.681, 0.5501], ["Ca", 0.6875, 0.5852, 0.425], ["O", 0.6102, 0.0287, 0.645], ["Ca", 0.0775, 0.4854, 0.598], ["O", 0.5059, 0.6484, 0.5196], ["Ga", 0.0463, 0.1901, 0.2027], ["O", 0.2874, 0.2257, 0.6078], ["O", 0.0383, 0.8211, 0.8927], ["O", 0.7567, 0.2356, 0.3759], ["O", 0.4603, 0.9821, 0.3437], ["Ca", 0.4789, 0.5041, 0.3234], ["O", 0.3512, 0.5303, 0.8759], ["Ca", 0.4322, 0.7615, 0.3587], ["O", 0.1783, 0.957, 0.4236], ["O", 0.9232, 0.1173, 0.4906], ["Ca", 0.4871, 0.3256, 0.6612], ["O", 0.0328, 0.3525, 0.3293], ["O", 0.3238, 0.3555, 0.7036], ["O", 0.1444, 0.388, 0.2174], ["Ga", 0.7739, 0.8604, 0.3002], ["Ca", 0.5185, 0.286, 0.479], ["Ca", 0.8005, 0.6658, 0.7751], ["O", 0.1733, 0.9726, 0.5373], ["O", 0.641, 0.7328, 0.3512], ["O", 0.2205, 0.0588, 0.2979], ["O", 0.8726, 0.1573, 0.1813], ["Ca", 0.1302, 0.2225, 0.6629], ["O", 0.1883, 0.6616, 0.3528], ["O", 0.2196, 0.807, 0.2332], ["Ca", 0.1556, 0.8564, 0.6821], ["O", 0.6558, 0.9016, 0.2621], ["O", 0.5014, 0.1737, 0.5569], ["O", 0.7914, 0.8871, 0.6811], ["O", 0.2121, 0.9634, 0.812], ["O", 0.3014, 0.5421, 0.7712], ["Ga", 0.3082, 0.0866, 0.5818], ["O", 0.6309, 0.9392, 0.4195], ["O", 0.4848, 0.0993, 0.4389], ["O", 0.9766, 0.2322, 0.6027], ["Ca", 0.0918, 0.5364, 0.7678], ["O", 0.9512, 0.1588, 0.7235], ["O", 0.2395, 0.7215, 0.829], ["H", 0.2318, 0.7995, 0.198], ["H", 0.266, 0.3782, 0.254], ["H", 0.4611, 0.7004, 0.2607], ["H", 0.1864, 0.4339, 0.1863], ["H", 0.065, 0.4503, 0.8826], ["H", 0.7561, 0.6553, 0.9061], ["H", 0.8953, 0.1069, 0.9106], ["H", 0.9404, 0.7501, 0.8917]]}, "structure_after_r2scan": {"lattice_angstrom": [[11.0, 0.0, 0.0], [-5.5, 9.526, 0.0], [0.0, 0.0, 26.894]], "sites_fractional": [["Mo", 0.2283, 0.6929, 0.0452], ["S", 0.895, 0.3598, 0.9865], ["S", 0.8949, 0.358, 0.1031], ["Mo", 0.395, 0.0258, 0.0442], ["S", 0.062, 0.6916, 0.9874], ["S", 0.0619, 0.6931, 0.1035], ["Mo", 0.2308, 0.1931, 0.0441], ["S", 0.8937, 0.8588, 0.9874], ["S", 0.8958, 0.8611, 0.1035], ["Mo", 0.3956, 0.5258, 0.0449], ["S", 0.0629, 0.1931, 0.9864], ["S", 0.064, 0.1935, 0.1007], ["Mo", 0.5609, 0.8587, 0.044], ["S", 0.2291, 0.5271, 0.9866], ["S", 0.2287, 0.5262, 0.1026], ["Mo", 0.5613, 0.3595, 0.0456], ["S", 0.2279, 0.0252, 0.986], ["S", 0.2302, 0.0265, 0.1023], ["Mo", 0.7282, 0.6931, 0.0457], ["S", 0.3965, 0.3608, 0.9868], ["S", 0.3942, 0.3585, 0.1035], ["Mo", 0.8939, 0.0259, 0.0448], ["S", 0.5625, 0.6919, 0.9864], ["S", 0.5611, 0.6934, 0.1031], ["Mo", 0.7286, 0.1924, 0.0447], ["S", 0.3935, 0.8582, 0.9862], ["S", 0.396, 0.8605, 0.1028], ["Mo", 0.8957, 0.5254, 0.0453], ["S", 0.5618, 0.1938, 0.9866], ["S", 0.562, 0.1918, 0.1029], ["Mo", 0.0621, 0.8595, 0.0449], ["S", 0.7289, 0.5267, 0.9875], ["S", 0.7288, 0.5255, 0.1037], ["Mo", 0.0618, 0.3602, 0.0444], ["S", 0.7273, 0.0258, 0.9864], ["S", 0.7262, 0.0241, 0.1023], ["O", 0.6284, 0.4766, 0.2811], ["O", 0.3129, 0.5829, 0.6101], ["O", 0.6068, 0.0726, 0.7471], ["O", 0.2996, 0.2481, 0.8958], ["O", 0.8538, 0.3514, 0.7718], ["O", 0.3134, 0.2964, 0.4896], ["O", 0.0688, 0.6916, 0.4818], ["Ca", 0.051, 0.7352, 0.3992], ["Ca", 0.6749, 0.8944, 0.5014], ["O", 0.4725, 0.3739, 0.4], ["Ca", 0.0681, 0.9115, 0.2434], ["O", 0.1977, 0.5333, 0.5234], ["Ca", 0.251, 0.1586, 0.7612], ["Ga", 0.8838, 0.2098, 0.5416], ["Ca", 0.1015, 0.0757, 0.4737], ["O", 0.124, 0.213, 0.8156], ["O", 0.6914, 0.5183, 0.5069], ["O", 0.0209, 0.4272, 0.4305], ["O", 0.771, 0.7972, 0.5686], ["O", 0.8826, 0.0544, 0.8812], ["Ca", 0.1439, 0.5803, 0.2734], ["O", 0.6133, 0.4809, 0.7305], ["Ca", 0.7845, 0.9828, 0.6143], ["O", 0.5684, 0.4936, 0.6007], ["O", 0.9457, 0.6186, 0.8159], ["Ga", 0.1425, 0.4898, 0.3789], ["Ca", 0.0892, 0.1682, 0.3249], ["Ga", 0.6368, 0.6196, 0.5483], ["Ca", 0.9157, 0.1832, 0.8055], ["O", 0.1393, 0.2199, 0.4047], ["O", 0.698, 0.0707, 0.5529], ["Ga", 0.4649, 0.015, 0.6912], ["Ca", 0.9568, 0.7551, 0.5397], ["Ca", 0.2899, 0.9113, 0.4839], ["Ga", 0.355, 0.6509, 0.8294], ["Ga", 0.9219, 0.9734, 0.7269], ["O", 0.1784, 0.1294, 0.1966], ["O", 0.8253, 0.8913, 0.7866], ["Ca", 0.398, 0.9365, 0.795], ["Ga", 0.3157, 0.1863, 0.2468], ["Ga", 0.5217, 0.023, 0.5828], ["O", 0.736, 0.1943, 0.2667], ["O", 0.5186, 0.8193, 0.821], ["O", 0.7386, 0.3734, 0.6592], ["O", 0.3211, 0.5193, 0.3927], ["O", 0.8357, 0.6077, 0.3728], ["O", 0.7027, 0.6414, 0.8673], ["Ga", 0.9017, 0.5447, 0.6688], ["Ca", 0.6917, 0.6545, 0.6652], ["O", 0.8902, 0.4859, 0.2831], ["O", 0.0935, 0.0151, 0.7033], ["Ca", 0.7255, 0.4021, 0.5751], ["Ga", 0.2722, 0.3562, 0.8472], ["Ga", 0.4408, 0.4853, 0.7477], ["O", 0.794, 0.8112, 0.4527], ["Ga", 0.5901, 0.0744, 0.3932], ["O", 0.4203, 0.1433, 0.7189], ["O", 0.9402, 0.6076, 0.6018], ["O", 0.9112, 0.6899, 0.7047], ["O", 0.4267, 0.8634, 0.5402], ["Ga", 0.7474, 0.8728, 0.3983], ["Ga", 0.848, 0.3191, 0.3176], ["O", 0.301, 0.334, 0.2767], ["O", 0.9012, 0.3845, 0.531], ["Ca", 0.6783, 0.3512, 0.2313], ["O", 0.8655, 0.9961, 0.3516], ["Ca", 0.6241, 0.8744, 0.7411], ["Ga", 0.7932, 0.078, 0.2385], ["Ga", 0.8524, 0.4277, 0.8342], ["Ga", 0.802, 0.5885, 0.3073], ["Ca", 0.7974, 0.223, 0.6946], ["O", 0.6724, 0.3427, 0.8507], ["O", 0.5231, 0.6588, 0.7148], ["Ca", 0.3376, 0.098, 0.3737], ["Ca", 0.4685, 0.9848, 0.2633], ["O", 0.3821, 0.65, 0.2857], ["Ga", 0.0455, 0.517, 0.4891], ["Ga", 0.1046, 0.7815, 0.8381], ["Ca", 0.3321, 0.4085, 0.5612], ["O", 0.0615, 0.5289, 0.6838], ["Ga", 0.3103, 0.3636, 0.4265], ["O", 0.3414, 0.9784, 0.6275], ["Ca", 0.9183, 0.1982, 0.4158], ["O", 0.9938, 0.3937, 0.8562], ["O", 0.3364, 0.8364, 0.7175], ["O", 0.4652, 0.1717, 0.23], ["O", 0.8645, 0.7697, 0.2798], ["Ca", 0.7044, 0.8448, 0.8606], ["O", 0.9563, 0.0736, 0.2571], ["Ca", 0.1051, 0.0558, 0.8737], ["Ca", 0.6134, 0.2922, 0.7657], ["O", 0.4256, 0.3803, 0.8061], ["Ca", 0.3166, 0.6263, 0.6897], ["Ca", 0.5296, 0.4056, 0.8817], ["Ga", 0.3629, 0.6777, 0.5506], ["Ca", 0.6811, 0.5839, 0.4264], ["O", 0.6015, 0.0249, 0.646], ["Ca", 0.0693, 0.4845, 0.5993], ["O", 0.498, 0.6456, 0.52], ["Ga", 0.0536, 0.1938, 0.2025], ["O", 0.2771, 0.2215, 0.6085], ["O", 0.0315, 0.8219, 0.8944], ["O", 0.7539, 0.2321, 0.3748], ["O", 0.4588, 0.9804, 0.3439], ["Ca", 0.4729, 0.5025, 0.3251], ["O", 0.3371, 0.527, 0.8778], ["Ca", 0.4265, 0.7599, 0.3621], ["O", 0.1748, 0.956, 0.4241], ["O", 0.918, 0.1166, 0.4926], ["Ca", 0.4748, 0.3203, 0.662], ["O", 0.0332, 0.3557, 0.329], ["O", 0.3126, 0.352, 0.7045], ["O", 0.1454, 0.3919, 0.2162], ["Ga", 0.7667, 0.8567, 0.3005], ["Ca", 0.5125, 0.2837, 0.48], ["Ca", 0.7869, 0.6592, 0.7766], ["O", 0.1654, 0.9695, 0.5379], ["O", 0.6357, 0.7324, 0.3515], ["O", 0.2196, 0.0621, 0.2989], ["O", 0.8801, 0.1568, 0.179], ["Ca", 0.1191, 0.2178, 0.6636], ["O", 0.1836, 0.6621, 0.3549], ["O", 0.2158, 0.806, 0.2351], ["Ca", 0.1456, 0.8509, 0.6826], ["O", 0.6574, 0.9025, 0.2596], ["O", 0.4925, 0.1701, 0.5578], ["O", 0.7801, 0.8793, 0.6822], ["O", 0.2002, 0.9601, 0.8127], ["O", 0.2889, 0.536, 0.7737], ["Ga", 0.2996, 0.0833, 0.5826], ["O", 0.6281, 0.9382, 0.4201], ["O", 0.482, 0.0982, 0.4393], ["O", 0.9643, 0.2305, 0.6054], ["Ca", 0.0816, 0.5357, 0.7687], ["O", 0.9385, 0.1505, 0.7234], ["O", 0.229, 0.7192, 0.8302], ["H", 0.2261, 0.7968, 0.1998], ["H", 0.2696, 0.3817, 0.2534], ["H", 0.4592, 0.7016, 0.2629], ["H", 0.189, 0.4406, 0.1856], ["H", 0.0586, 0.4475, 0.8823], ["H", 0.7534, 0.6291, 0.8941], ["H", 0.8878, 0.1154, 0.9077], ["H", 0.9336, 0.7518, 0.8951]]}, "definitions": "The barrier for holes is the channel's valence edge less the insulator's, and that for electrons is the insulator's conduction edge less the channel's. By our own rule, the glass's valence edge passes over one filled level for every 20 anions, which in oxides usually puts it 0.2 to 0.7 eV under the highest, and with nitrogen can put it further. Its conduction edge passes over up to as many empty levels that are spread over fewer than ten atoms.", "run_times": ["r²SCAN and HSE06 on the channel in our DFT code, 2 runs (3 to 12 atoms): 8 to 30 s each on 16 vCPUs (AMD EPYC, Intel Xeon).", "melt, quench and vibrations of the glass with PET-MAD, 6 runs (121 atoms): 2,902 to 3,726 s each on 4 vCPUs (AMD EPYC).", "r²SCAN relaxation of the glass in our DFT code, 6 runs (121 atoms): 150 to 550 s each on 16 vCPUs (AMD EPYC, Intel Xeon).", "levels of the glass in our DFT code, once with HSE06 and twice with dielectric-dependent PBE0, 6 runs (121 atoms): 398 to 678 s each on 16 vCPUs (AMD EPYC, Intel Xeon).", "melt and quench of the film with PET-MAD, 16 runs (144 atoms): 1,840 to 4,546 s each on 4 vCPUs (AMD EPYC).", "relaxation of the sheet on the film with PET-MAD and D3, 16 runs (180 atoms): 439 to 1,030 s each on 4 vCPUs (AMD EPYC).", "r²SCAN+rVV10 relaxation of the stack in our DFT code, 16 runs (180 atoms): 79 to 200 s each on 16 vCPUs (AMD EPYC, Intel Xeon)."]}